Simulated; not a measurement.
{"formula": "NaPaBr4", "space_group": "C2/m", "property": "effective masses", "method": {"name": "r²SCAN+rVV10 without spin–orbit coupling or phonons, as the bare bands' conductivity masses, averaged over each edge's carriers at 300 K", "program": "The DFT code and BoltzTraP2 26.3.1"}, "notes": ["The layers lie in the bc plane.", "A carrier's mass is the harmonic mean over directions.", "The distance to the next band is the least at one k-point, among the states within 0.1 eV of the edge.", "A density-of-states mass is that of one band with both spins which would hold as many carriers.", "The moments are held in their order, which a real crystal may have lost at 300 K. Another order, even of nearly the same energy, can halve or double a heavy mass.", "Values are capped at 50 mₑ. A heavier mass is only rough, and the interpolation's noise can make it far too light.", "In reality an actinide's 5f bands are much changed by spin–orbit coupling and by correlation, which are left out, so the figures for any edge that is made of them are only a rough guide.", "Coordinates of k are in the reciprocal axes of the conventional cell.", "The remaining notes are on the crystal's structure and ground state.", "Few compounds of Pa have been made, so a missing competing phase is likelier than usual.", "A partly filled 5f shell has several states in r²SCAN, and a calculation can end in one that is up to 0.1 eV per atom above the lowest, with another gap and another ranking of the magnetic orders.", "r²SCAN puts the filled 5f levels of protactinium too high and the empty ones too low, so the real gap may be much wider than r²SCAN's, as it was by 1.5 to 2 eV in our tests of three dioxides.", "With spin–orbit coupling a gap in r²SCAN+rVV10 is usually too narrow, so it needn't be nearer the real one than the gap without.", "r²SCAN+rVV10 can choose the wrong magnetic order, or give one to a crystal that really has none."], "caution": "Some of these results are doubtful; see the notes after them.", "structure": {"cell": {"a": 14.608, "b": 3.92, "c": 7.5, "beta": 117.72}, "sites": [["Na", "2a", 0, 0, 0], ["Pa", "2d", 0, 0.5, 0.5], ["Br", "4i", 0.1354, 0, 0.7964], ["Br", "4i", 0.3763, 0, 0.7017]], "relaxed_in": "r²SCAN+rVV10", "starting_structure": "a calculated one from the Alexandria database"}, "values": {"electron_mass_mₑ": 8.8, "electron_masses_by_direction_mₑ": {"at 10° from c": 5.8, "along b": 9.8, "at 10° from the normal to the bc plane": 16}, "electron_mass_within_layers_mₑ": 7.3, "electron_density_of_states_mass_mₑ": 12, "effective_density_of_conduction_states_at_300_K_per_cm3": 1.1e+21, "conduction_bottom_at": "near k = (0.94, 0.36, −0.51)", "distance_to_the_next_conduction_band_of_its_spin_eV": 0.0, "distance_to_the_conduction_bottom_of_the_other_spin_eV": 0.2, "hole_mass_mₑ": 4.5, "hole_masses_by_direction_mₑ": {"along b": 1.5, "at 9° from a": "over 50", "at 9° from the normal to the ab plane": "over 50"}, "hole_mass_within_layers_mₑ": 3.0, "hole_density_of_states_mass_mₑ": 8.9, "effective_density_of_valence_states_at_300_K_per_cm3": 6.7e+20, "valence_top_at": "zone-boundary point k = (0.5, 0.5, 0)", "distance_to_the_next_valence_band_of_its_spin_eV": 0.0, "distance_to_the_valence_top_of_the_other_spin_eV": "over 3"}, "ground_state": {"method": "r²SCAN+rVV10", "program": "dft", "energy_above_hull_meV_per_atom": 68, "magnetic_order": "ferromagnetic", "kind_of_order_is_decided_in_this_method": false}, "notes_on_the_results": {"notes": ["The conduction band comes within 0.02 eV of its bottom at the zone-boundary point k = (0.5, 0.5, −0.5) too.", "The valence band comes within 0.02 eV of its top at the zone-boundary point k = (0.5, 0.5, −0.5) too.", "Holes, whose edge lies at the zone-boundary point k = (0.5, 0.5, 0): 1.51 mₑ along b, 740 at 9° from a and 1400 at 9° from the normal to the ab plane, with a harmonic mean of 4.50. Within the layers the mass runs from 1.51 mₑ along b to 1300 along c, with a harmonic mean of 3.01, or 2.92 with the heavier counted as 50. Their band comes within 0.02 eV of that edge at the zone-boundary point k = (0.5, 0.5, −0.5), where the gap counts as direct. Their density-of-states mass, that of one band with both spins which would hold as many carriers as all their valleys do, is 8.94 mₑ. At the edge's own wavevector, the next band of its spin lies 0.04 eV lower. Among the states within 0.1 eV of the edge, that vertical distance falls to zero. The other spin's edge lies about 3.22 eV lower.", "The remaining notes are on the crystal's structure and ground state.", "The ground state's moments on protactinium are the spins alone, without the orbital moments that spin–orbit coupling brings. The real moments on protactinium, and their order, may be quite different, or they may vanish.", "The magnetic order is undecided, since the lowest states are too close to rank with confidence."], "on_the_method": {"known_error": "We have no test on magnets or on bands as narrow as its electrons' and holes', whose masses depend strongly on the functional, and whose real carriers often hop as small polarons."}}, "run_times": {"this_property": ["r²SCAN+rVV10 single point with band energies, 6 runs (6 atoms, 240 k-points, spin-polarised): from 8 s (bands at 1 k-point) to 32 s (bands at 320 k-points) on 16 vCPUs (Intel Xeon), summing to 1.7 min.", "BoltzTraP2, band interpolation and Boltzmann transport (6 atoms, 7 bands, 602 irreducible k-points): 7 s on 4 vCPUs (AMD EPYC).", "Together these used 27 vCPU-minutes."]}}